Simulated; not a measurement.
{"formula": "YCuMg30O32", "space_group": "P4/mmm", "property": "electric field gradients and quadrupole couplings", "method": {"name": "r²SCAN", "program": "dft", "known_error": "In our tests on 74 crystals, 83 quadrupole couplings of various elements lay typically 10% from the measured ones, and within 25% four times in five, though small ones can be far off."}, "notes": ["The gradients are for atoms at rest. Vzz is the tensor's principal value of largest size. A coupling is the size of eQVzz/h, for the isotope's tabulated quadrupole moment Q (Stone, IAEA, INDC(NDS)-0833, 2021). A site's number counts its element's sites in the structure's order.", "The remaining notes are on the crystal's structure and ground state.", "r²SCAN binds monovalent Cu in oxides too weakly against divalent Cu and the metal, by about 0.1 eV for each Cu atom in our test against measurement. So it makes Cu₂O unstable against CuO and Cu, though the real one is stable.", "r²SCAN puts Cu's and Ag's filled d levels too high, so such a compound's gap is typically 0.8 to 1.5 eV too narrow, and can close."], "caution": "Some of these results are doubtful; see the notes after them.", "values": {"sites": {"Y": {"Vzz_1e21_V_per_m2": 1.57, "asymmetry": 0.0}, "Cu": {"Vzz_1e21_V_per_m2": -0.111, "asymmetry": 0.0, "Vzz_axis": "along c (towards a neighbouring O)", "isotope": "63Cu", "quadrupole_coupling_size_MHz": 0.591, "highest_NQR_line_MHz": 0.296}, "Mg1": {"Vzz_1e21_V_per_m2": -1.01, "asymmetry": 0.0, "isotope": "25Mg", "quadrupole_coupling_size_MHz": 4.85, "highest_NQR_line_MHz": 1.45}, "Mg2": {"Vzz_1e21_V_per_m2": -1.89, "asymmetry": 0.0, "isotope": "25Mg", "quadrupole_coupling_size_MHz": 9.07, "highest_NQR_line_MHz": 2.72}, "Mg3": {"Vzz_1e21_V_per_m2": 0.36, "asymmetry": 0.54, "isotope": "25Mg", "quadrupole_coupling_size_MHz": 1.75, "highest_NQR_line_MHz": 0.5}, "Mg4": {"Vzz_1e21_V_per_m2": 1.47, "asymmetry": 0.79, "isotope": "25Mg", "quadrupole_coupling_size_MHz": 7.06, "highest_NQR_line_MHz": 1.93}, "Mg5": {"Vzz_1e21_V_per_m2": -0.49, "asymmetry": 0.91, "isotope": "25Mg", "quadrupole_coupling_size_MHz": 2.35, "highest_NQR_line_MHz": 0.631}, "Mg6": {"Vzz_1e21_V_per_m2": 0.091, "asymmetry": 0.92, "isotope": "25Mg", "quadrupole_coupling_size_MHz": 0.439, "highest_NQR_line_MHz": 0.118}, "Mg7": {"Vzz_1e21_V_per_m2": 0.22, "asymmetry": 0.17, "isotope": "25Mg", "quadrupole_coupling_size_MHz": 1.08, "highest_NQR_line_MHz": 0.321}, "Mg8": {"Vzz_1e21_V_per_m2": -0.25, "asymmetry": 0.45, "isotope": "25Mg", "quadrupole_coupling_size_MHz": 1.22, "highest_NQR_line_MHz": 0.354}, "O1": {"Vzz_1e21_V_per_m2": -2.46, "asymmetry": 0.0, "isotope": "17O", "quadrupole_coupling_size_MHz": 1.52, "highest_NQR_line_MHz": 0.457}, "O2": {"Vzz_1e21_V_per_m2": 0.163, "asymmetry": 0.0, "isotope": "17O", "quadrupole_coupling_size_MHz": 0.101, "highest_NQR_line_MHz": 0.03}, "O3": {"Vzz_1e21_V_per_m2": -0.35, "asymmetry": 0.4, "isotope": "17O", "quadrupole_coupling_size_MHz": 0.218, "highest_NQR_line_MHz": 0.064}, "O4": {"Vzz_1e21_V_per_m2": -2.76, "asymmetry": 0.18, "isotope": "17O", "quadrupole_coupling_size_MHz": 1.71, "highest_NQR_line_MHz": 0.509}, "O5": {"Vzz_1e21_V_per_m2": 0.33, "asymmetry": 0.15, "isotope": "17O", "quadrupole_coupling_size_MHz": 0.202, "highest_NQR_line_MHz": 0.06}, "O6": {"Vzz_1e21_V_per_m2": -0.49, "asymmetry": 0.24, "isotope": "17O", "quadrupole_coupling_size_MHz": 0.301, "highest_NQR_line_MHz": 0.089}, "O7": {"Vzz_1e21_V_per_m2": 0.4, "asymmetry": 0.97, "isotope": "17O", "quadrupole_coupling_size_MHz": 0.245, "highest_NQR_line_MHz": 0.065}, "O8": {"Vzz_1e21_V_per_m2": 0.189, "asymmetry": 0.18, "isotope": "17O", "quadrupole_coupling_size_MHz": 0.117, "highest_NQR_line_MHz": 0.035}}}, "structure": {"cell": {"a": 8.486, "c": 8.481}, "sites": [["Y", "1a", 0, 0, 0], ["Cu", "1c", 0.5, 0.5, 0], ["Mg", "1b", 0, 0, 0.5], ["Mg", "1d", 0.5, 0.5, 0.5], ["Mg", "2e", 0, 0.5, 0.5], ["Mg", "2f", 0, 0.5, 0], ["Mg", "4j", 0.2596, 0.2596, 0], ["Mg", "4k", 0.2519, 0.2519, 0.5], ["Mg", "8s", 0.2575, 0, 0.2557], ["Mg", "8t", 0.2536, 0.5, 0.2486], ["O", "2g", 0, 0, 0.2597], ["O", "2h", 0.5, 0.5, 0.2634], ["O", "4i", 0, 0.5, 0.2535], ["O", "4l", 0.2582, 0, 0], ["O", "4m", 0.2505, 0, 0.5], ["O", "4n", 0.2377, 0.5, 0], ["O", "4o", 0.2481, 0.5, 0.5], ["O", "8r", 0.2495, 0.2495, 0.2495]], "relaxed_in": "r²SCAN", "starting_structure": "a calculated one from the Materials Project"}, "ground_state": {"method": "r²SCAN", "program": "dft", "energy_above_hull_meV_per_atom": 50, "magnetic_order": "none"}, "notes_on_the_results": {"notes": ["By Löwdin's projections, Cu's d orbitals hold 9.95 electrons, and dxy + dx²−y² − (dxz + dyz)/2 − dz² is 0.00, with z along the axis of Vzz. These counts move charge from anions to cations, so they compare only between sites with like neighbours, and to about 0.03 electron. A positive imbalance makes Vzz more positive, but uneven p orbitals, which aren't counted, often outweigh it.", "Where the asymmetry is near 1, Vzz's sign and axis say little."]}, "run_times": {"this_property": ["r²SCAN single point with electric field gradients (64 atoms, 72 k-points): 21 s on 16 vCPUs (Intel Xeon).", "r²SCAN single point (64 atoms, 72 k-points): 20 s on 16 vCPUs (AMD EPYC).", "Together these used 11 vCPU-minutes."]}}